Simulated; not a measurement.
{"formula": "C2H8Cl2N4O2Zn", "space_group": "P-1", "property": "relaxed structure and formation energy", "method": {"name": "r²SCAN+rVV10", "program": "dft", "known_error": "On molecular and organic crystals with hydrogen in our tests, none with a Hubbard U, it put 14 formation energies 0.1 eV per atom below their measured enthalpies, and made volumes 5% too small, on average. Its competing phases and elements may have used any of our builds. Put on one zero, their energies agreed within 0.13 meV per atom in nine of ten, but about one magnetic run in fifty ended in another state."}, "notes": ["A learned potential took the relaxation's first steps, and DFT finished it. No distortion of lower symmetry was looked for, except any that an order of spins or orbitals brings, so the crystal may be unstable against one.", "The hull is built from a list of measured and predicted phases of these elements, in the same method. Most of those were relaxed by a learned potential and then loosely by DFT, which in a few left the potential's cell as it was.", "The formation energy leaves out zero-point energy, which matters with so much hydrogen, and in our tests those of compounds rich in N–H bonds lay 0.06 to 0.19 eV per atom below their measured enthalpies.", "The cohesive energy is relative to free atoms, and not to free molecules.", "The groups are judged by their atoms' distances, and leave out bonds to metals.", "A label such as C1 counts that element's sites, in the structure's order.", "The formation energy is relative to hcp Zn, graphite, O₂ molecules, N₂ molecules, H₂ molecules and Cl₂ molecules.", "Our list of phases has no other structure of this formula, so none was compared.", "In a crystal of molecules, the gap in r²SCAN+rVV10 was typically 35 to 45% narrower than by G₀W₀ in our tests."], "values": {"formation_energy_eV_per_atom": -0.73, "energy_above_hull_meV_per_atom": 25, "cohesive_energy_eV_per_atom": 4.06, "band_gap_eV": 5.37, "gap_is_direct": false, "least_direct_gap_eV": 5.46, "density_g_per_cm3": 2.05, "volume_Å3_per_atom": 10.92, "magnetic_order": "none", "covalent_groups_of_non_metals_per_formula_unit": {"CH4N2O": 2}, "dimensions_of_bonding": 0, "is_polar": false, "nearest_neighbours_Å": {"N–H": 1.01, "C–O": 1.27, "Zn–O": 1.94, "Zn–Cl": 2.22}, "neighbours": {"Zn": "2 O at 1.94 and 1.99 Å (99° apart) and 2 Cl at 2.22 and 2.24 Å [ZnO₂Cl₂ tetrahedron, angles 99 to 119°]", "C1 and C2": "1 O at 1.27 to 1.28 Å and 2 N at 1.33 to 1.34 Å", "O1 and O2": "1 C at 1.27 to 1.28 Å and 1 Zn at 1.94 to 1.99 Å (C–O–Zn 122 to 129°)", "N1, N2, N3 and N4": "2 H at 1.01 Å (117 to 120° apart) and 1 C at 1.33 to 1.34 Å", "H1 and H7": "1 N at 1.01 Å, facing 1 O at 2.25 to 2.30 Å (N–H···O 126 to 138°)", "H2": "1 N at 1.01 Å, facing 1 O at 1.97 Å (N–H···O 173°)", "H3": "1 N at 1.01 Å, facing 1 Cl at 2.55 Å (N–H···Cl 146°)", "H4, H5, H6 and H8": "1 N at 1.01 Å, facing 1 Cl at 2.41 to 2.50 Å (N–H···Cl 150 to 160°)", "Cl1 and Cl2": "1 Zn at 2.22 to 2.24 Å"}, "lowest_mixture_of_other_formulas": [{"formula": "NH4Cl", "space_group": "P-43m", "share_of_atoms": 0.361, "formation_energy_eV_per_atom": -0.706, "structure_is_from": "the Materials Project"}, {"formula": "Zn(NH3)2Cl2", "space_group": "Ima2", "share_of_atoms": 0.248, "formation_energy_eV_per_atom": -0.771, "structure_is_by_analogy": true}, {"formula": "ZnCO3", "space_group": "R-3c", "share_of_atoms": 0.15, "formation_energy_eV_per_atom": -1.623, "structure_is_from": "the Materials Project"}, {"formula": "N2", "space_group": "P4_2/mnm", "share_of_atoms": 0.09, "formation_energy_eV_per_atom": -0.047, "structure_is_from": "the Materials Project"}, {"formula": "NH4CH2O2N", "space_group": "Ibam", "share_of_atoms": 0.083, "formation_energy_eV_per_atom": -0.731, "structure_is_from": "the Materials Project"}, {"formula": "C", "share_of_atoms": 0.068}], "energy_above_that_mixture_meV_per_atom": 25}, "structure": {"cell": {"a": 6.121, "b": 6.697, "c": 11.218, "alpha": 88.82, "beta": 77.74, "gamma": 67.78}, "sites": [["Zn", "2i", 0.0223, 0.1561, 0.257], ["C", "2i", 0.3108, 0.3045, 0.0673], ["C", "2i", 0.4351, 0.482, 0.654], ["O", "2i", 0.1009, 0.3548, 0.1369], ["O", "2i", 0.3239, 0.6802, 0.6902], ["N", "2i", 0.3248, 0.3415, 0.6676], ["N", "2i", 0.3332, 0.3765, 0.9558], ["N", "2i", 0.3301, 0.5885, 0.3992], ["N", "2i", 0.4903, 0.8225, 0.8957], ["H", "2i", 0.1559, 0.3841, 0.7198], ["H", "2i", 0.1823, 0.4572, 0.9237], ["H", "2i", 0.2315, 0.7451, 0.4277], ["H", "2i", 0.2542, 0.4775, 0.4156], ["H", "2i", 0.3251, 0.8539, 0.9505], ["H", "2i", 0.4207, 0.1834, 0.6409], ["H", "2i", 0.5016, 0.1678, 0.1951], ["H", "2i", 0.4992, 0.3317, 0.8996], ["Cl", "2i", 0.0686, 0.8564, 0.1561], ["Cl", "2i", 0.2078, 0.133, 0.4114]], "relaxed_in": "r²SCAN+rVV10", "before_relaxation": {"source": "a calculated one from the Materials Project", "space_group": "P-1", "cell": {"a": 6.395, "b": 6.96, "c": 11.977, "alpha": 88.61, "beta": 76.08, "gamma": 66.5}, "sites": [["Zn", "2i", 0.0231, 0.1634, 0.2509], ["C", "2i", 0.309, 0.3044, 0.0652], ["C", "2i", 0.434, 0.4747, 0.6566], ["O", "2i", 0.1009, 0.3536, 0.1315], ["O", "2i", 0.3196, 0.6683, 0.6943], ["N", "2i", 0.3322, 0.3363, 0.6674], ["N", "2i", 0.3348, 0.3698, 0.9586], ["N", "2i", 0.3358, 0.5922, 0.3961], ["N", "2i", 0.4968, 0.8132, 0.8996], ["H", "2i", 0.167, 0.3774, 0.7189], ["H", "2i", 0.1893, 0.4471, 0.9282], ["H", "2i", 0.2318, 0.7456, 0.4228], ["H", "2i", 0.265, 0.4836, 0.4073], ["H", "2i", 0.3334, 0.8473, 0.9522], ["H", "2i", 0.4324, 0.1806, 0.6433], ["H", "2i", 0.4895, 0.1697, 0.186], ["H", "2i", 0.4991, 0.3266, 0.9048], ["Cl", "2i", 0.0762, 0.8647, 0.1587], ["Cl", "2i", 0.2071, 0.1401, 0.3934]]}}, "notes_on_the_results": {"notes": ["Through its 2 O and 2 Cl, Zn shares corners with 2 C. Through its 1 O and 2 N, each C shares a corner with 1 Zn.", "The strongest bonds, judged by their lengths, form separate ZnC₂O₂N₄H₈Cl₂ groups, and the shortest contact between those is O–H at 1.97 Å. Between atoms other than H it is O–N at 2.98 Å.", "The relaxed crystal is itself among the listed phases, one from the Materials Project, and the Materials Project or the COD lists a sample in its space group.", "No moments survive from a start with parallel spins.", "The band gap is indirect, from the zone-boundary point k = (0.5, 0, 0) to Γ. The least direct gap lies at Γ. Here k is in the reciprocal axes of the conventional cell."]}, "run_times": {"relaxation_and_ground_state": ["The learned potential PET-MAD, first guess at the structure, which DFT may not use (38 atoms): 20 s on 4 vCPUs (AMD EPYC).", "r²SCAN+rVV10 single point (38 atoms, 24 k-points, spin-polarised): 13 s on 16 vCPUs (AMD EPYC).", "r²SCAN+rVV10 relaxation, 2 runs (38 atoms): 15 s (24 k-points, 11 steps) and 20 s (108 k-points, 2 steps) on 16 vCPUs (AMD EPYC).", "r²SCAN+rVV10 single point with band energies, 3 runs (38 atoms, 24 k-points): from 7 s (bands at 15 k-points) to 17 s (bands at 107 k-points) on 16 vCPUs (AMD EPYC), summing to 35 s.", "Together these used 23 vCPU-minutes."]}}